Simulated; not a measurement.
{"formula": "Ca3Co2Ga9", "space_group": "Immm", "property": "altermagnetism and spin splitting", "method": {"name": "r²SCAN", "program": "dft", "known_error": "Its classing of a given order agreed with a second analysis for all 137 antiferromagnets in our tests, so it is as sure as the calculated order and structure."}, "notes": ["The remaining notes are on the crystal's structure and ground state.", "r²SCAN puts the magnetic metals Cr, Fe and Co too low in energy beside many of their compounds, so one that has been made can seem unstable, most of all where that element is among its competing phases.", "r²SCAN can give a metal moments that are too large, or that the real one lacks, and can choose the wrong order."], "structure": {"cell": {"a": 4.197, "b": 9.551, "c": 12.403}, "sites": [["Ca", "2a", 0, 0, 0], ["Ca", "4i", 0, 0, 0.3029], ["Co", "4h", 0, 0.188, 0.5], ["Ga", "2d", 0.5, 0, 0.5], ["Ga", "8l", 0, 0.2839, 0.1299], ["Ga", "8l", 0, 0.36, 0.345]], "relaxed_in": "r²SCAN", "starting_structure": "a calculated one from the Alexandria database"}, "values": {"is_altermagnet": false, "largest_spin_moment_within_a_sphere_μB": 1.44}, "ground_state": {"method": "r²SCAN", "program": "dft", "energy_above_hull_meV_per_atom": 66, "magnetic_order": "antiferromagnetic"}, "notes_on_the_results": {"notes": ["In the calculated order, spins are parallel out to 5.96 Å, and opposed in all of the Co–Co pairs at 6.65 Å and in none at 7.29 Å. The real crystal's pattern can be another.", "It isn't an altermagnet, since a translation takes one spin's atoms to the other's, which makes the two spins' bands the same at every k-point. None of the orders that were searched is one."]}}